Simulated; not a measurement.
{"formula": "Ba2YZn6", "space_group": "P6/mmm", "property": "optical response and colour of a metal", "method": {"name": "r²SCAN", "program": "dft", "known_error": "In our tests on 21 metals, its reflectance near 633 nm missed the measured one by 4 percentage points in the median, but by 19 to 28 in copper, TiN and AuAl₂, and in an earlier test by 38 in VN."}, "notes": ["The spectrum is that of independent particles, without local fields or spin–orbit coupling. The free electrons' damping isn't calculated, but taken as 0.1 eV. The transitions between bands are smeared by 0.1 eV, and their lifetimes, which would smooth peaks and dips, are left out.", "A reflectance is a flat surface's at normal incidence, and the colour is that of its mirror reflection in daylight. They and ε are means over polarisations. The film is free-standing and has that mean ε, and the sunlight is AM1.5G. The sphere is far smaller than the wavelength, and a value for a range is a mean over photon energy.", "The lowest plasmon is taken as the first energy at which ε₁ rises through zero with an ε₂ under 2, or under 5 if that zero is sharp. The strongest peak of energy loss can lie far higher. Over 8 eV ε₁ often grazes zero, so the plasmon can be many eV wide, and another zero could have counted. Its energy hasn't been tested against measurement."], "structure": {"cell": {"a": 8.096, "c": 3.939}, "sites": [["Ba", "2c", "1/3", "2/3", 0], ["Y", "1a", 0, 0, 0], ["Zn", "6k", 0.3156, 0, 0.5]], "relaxed_in": "r²SCAN", "starting_structure": "a guess, made by putting other elements into a known structure and scaling its cell"}, "values": {"unscreened_plasma_energy_of_free_electrons_eV": 4.22, "least_unscreened_plasma_energy_over_polarisations_eV": 3.94, "polarisation_of_plasmon_and_onset": "along c", "lowest_plasmon_eV": 10.59, "interband_onset_eV": null, "reflectance_percent": {"450 nm": 47, "550 nm": 61, "633 nm": 69, "650 nm": 69}, "permittivity_at_633_nm": {"ε1": -11, "ε2": 10}, "interband_ε2": {"0.5 eV": 83, "0.75 eV": 48, "1 eV": 34, "1.25 eV": 22, "1.5 eV": 17, "2 eV": 8.9, "3 eV": 6.4, "5 eV": 4.2}, "plasmonic_quality_−ε1/ε2_at_633_nm": 1.1, "colour_CIELAB": {"L*": 82, "a*": 4, "b*": 14, "C*": 15}, "sunlight_absorbed_by_an_opaque_piece_percent": 33, "daylight_through_a_10_nm_film_percent": 46, "width_of_hyperbolic_range_eV": 0.0, "absorption_of_a_small_sphere_in_water_um2_per_um3": {"400 to 700 nm": 32, "700 to 1350 nm": 5.1}, "mean_interband_ε2_from_800_to_2500_nm": 37}, "ground_state": {"method": "r²SCAN", "program": "dft", "energy_above_hull_meV_per_atom": 116, "magnetic_order": "none"}, "notes_on_the_results": {"notes": ["The free electrons' plasma energy is 4.22 eV (3.9 across c and 4.7 along c). The plasmon is given for light polarised along c, where the crystal conducts best. With the transitions between bands, the lowest plasmon lies at 10.59 eV, where that polarisation's ε₁ rises through zero and ε₂, with the free electrons' part, is 0.70.", "Up to 8 eV, the mean ε₂ of the transitions between bands has a local peak of 8.0 at 3.9 eV. For light polarised along c, the ε₂ of the transitions between bands is already over 1 at 0.3 eV, the lowest energy that is looked at, so no onset is given. A clear window, in which it stays under 1 just above the plasmon, is looked for only where the plasmon lies under 5 eV.", "At 633 nm, by axis, ε is −13 + 10i across c and −7.4 + 9.4i along c. Depending on the polarisation, it reflects 73% across c and 62% along c, a contrast of 11 points.", "The absorption of a small sphere of it in water has no strong, clear peak between 0.5 and 5 eV, but rises to 116 μm² per μm³ by 5 eV. The sphere's plasmon needs ε₁ near −3.5 and a small ε₂.", "From 3.46 eV to 3.84 eV, ε₁ is negative for one polarisation and positive for another. But to count as hyperbolic it has to be larger in size than ε₂ in both, and no such range is 0.05 eV wide. Within that stretch it comes nearest at 3.60 eV, where ε is 0.43 + 7.0i across c and −1.1 + 6.6i along c."]}, "run_times": {"this_property": ["r²SCAN single point with independent-particle optics (9 atoms, 297 k-points, 133 bands, k·p interpolation between the k-points): 84 s on 4 vCPUs (AMD EPYC)."]}}